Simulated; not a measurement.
{"formula": "La3Al2VO9", "space_group": "C2/m", "property": "phonon spectrum", "method": {"name": "harmonic phonons by finite displacements in r²SCAN+U", "program": "Our DFT code for the forces and phonopy 4.13 for the interpolation, with our own scripts for the force constants and sums", "known_error": "In our tests of r²SCAN, 11 of 136 crystals with a measured structure had an imaginary mode, and in 7 crystals whose lowest mode was at 20i to 73i cm⁻¹, VASP's lay within 9 cm⁻¹ of it."}, "notes": ["The force constants are from frozen waves at 6 distinct wavevectors, on a superlattice that is at least 10 Å across.", "The LO–TO splitting is from Born charges and ε∞ found by perturbation theory in our DFT code with PBEsol+U, on the crystal as relaxed in PBEsol+U, with a U of 2.4 eV on V, so the longitudinal modes and the highest frequency are less sure than the rest.", "The zone's boundary is listed only where a wave doubles the cell.", "The dispersion's lines are in the reciprocal axes of the conventional cell, and run from Γ up to the wave that doubles the primitive cell. A point with * is interpolated, which is least sure for the lowest branches, and can make a real mode imaginary. At ζ = 0 the longitudinal modes have their shift for that direction.", "A negative frequency is an imaginary one.", "Wavevectors q are in the reciprocal axes of the conventional cell.", "The remaining notes are on the crystal's structure and ground state.", "In our tests on oxides, the gap in r²SCAN with a U missed measured ones by 0.5 eV on average, and was about as often too wide as too narrow.", "r²SCAN+U can choose the wrong magnetic order, or give one to a crystal that really has none.", "With a U, an order of the d orbitals can distort a crystal far more than it really does."], "caution": "Some of these results are doubtful; see the notes after them.", "structure": {"cell": {"a": 9.41, "b": 5.389, "c": 6.648, "beta": 90.85}, "sites": [["La", "2a", 0, 0, 0], ["La", "4i", 0.3326, 0, 0.6675], ["Al", "4i", 0.3343, 0, 0.1617], ["V", "2c", 0, 0, 0.5], ["O", "2b", 0, 0.5, 0], ["O", "4e", 0.25, 0.25, 0], ["O", "4i", 0.1765, 0, 0.3308], ["O", "8j", 0.0805, 0.2552, 0.6753]], "relaxed_in": "r²SCAN+U (U = 1 eV on V)", "starting_structure": "a calculated one from the Alexandria database"}, "values": {"has_imaginary_modes": true, "most_imaginary_frequency_cm-1": -157, "most_imaginary_at": "q = (0, 0, 1/2)", "highest_frequency_cm-1": 805, "optical_frequencies_at_gamma_cm-1": [28, 60, 83, 92, 108, 110, 111, 114, 114, 116, 117, 127, 128, 128, 136, 263, 264, 271, 343, 344, 367, 371, 380, 417, 422, 423, 426, 456, 458, 477, 484, 505, 525, 528, 538, 615, 620, 649, 667, 667, 784, 803], "frequencies_at_zone_boundary_cm-1": {"q = (0, 0, 1/2)": [-157, -156, -155, 78, 80, 81, 84, 117, 121, 122, 132, 133, 151, 154, 165, 171, 197, 247, 258, 291, 298, 314, 316, 327, 370, 383, 429, 430, 445, 450, 457, 460, 484, 492, 532, 533, 538, 569, 615, 624, 657, 663, 751, 776, 805], "q = (1, 0, 0)": [-102, 81, 84, 89, 91, 97, 117, 117, 132, 145, 170, 175, 191, 192, 195, 214, 278, 283, 285, 298, 301, 308, 322, 332, 363, 367, 370, 393, 408, 434, 462, 499, 514, 515, 533, 538, 569, 576, 623, 632, 636, 658, 755, 764, 779], "q = (1/2, 1/2, 0)": [-93, 76, 86, 91, 91, 93, 113, 120, 145, 146, 171, 185, 188, 196, 202, 220, 276, 287, 289, 296, 301, 308, 344, 344, 370, 371, 379, 392, 415, 432, 451, 497, 502, 515, 530, 536, 580, 587, 613, 629, 652, 655, 759, 766, 771], "q = (1, 0, 1/2)": [73, 75, 89, 94, 102, 107, 109, 113, 129, 131, 170, 178, 186, 202, 202, 202, 204, 262, 283, 316, 323, 329, 334, 350, 354, 365, 382, 404, 423, 427, 429, 455, 501, 518, 541, 557, 576, 606, 614, 617, 662, 662, 692, 774, 794], "q = (1/2, 1/2, 1/2)": [78, 80, 89, 91, 92, 107, 110, 115, 121, 133, 190, 195, 196, 198, 202, 206, 209, 270, 304, 320, 320, 340, 347, 351, 365, 368, 390, 392, 402, 428, 432, 457, 497, 520, 534, 545, 572, 619, 621, 631, 643, 658, 724, 772, 780]}, "dispersion_cm-1": {"(ζ, 0, 0)": {"ζ = 0": [0, 0, 0, 28, 60, 84, 92, 108, 110, 111, 114, 114, 116, 118, 128, 128, 132, 243, 263, 264, 271, 343, 358, 367, 380, 386, 417, 422, 423, 444, 456, 477, 484, 505, 519, 525, 538, 553, 615, 620, 659, 667, 727, 784, 803], "ζ = 1/2*": [-79, 60, 66, 91, 99, 101, 111, 112, 116, 122, 128, 142, 152, 158, 165, 189, 199, 254, 256, 290, 299, 333, 336, 347, 365, 372, 398, 417, 427, 438, 453, 480, 503, 509, 532, 537, 549, 561, 620, 620, 655, 662, 737, 777, 792], "ζ = 1": [-102, 81, 84, 89, 91, 97, 117, 117, 132, 145, 170, 175, 191, 192, 195, 214, 278, 283, 285, 298, 301, 308, 322, 332, 363, 367, 370, 393, 408, 434, 462, 499, 514, 515, 533, 538, 569, 576, 623, 632, 636, 658, 755, 764, 779]}, "(0, ζ, 0)": {"ζ = 0": [0, 0, 0, 28, 60, 83, 96, 108, 110, 111, 114, 114, 116, 117, 127, 128, 136, 231, 263, 266, 271, 344, 367, 371, 380, 386, 417, 422, 426, 436, 458, 477, 484, 505, 525, 528, 534, 553, 615, 620, 649, 667, 739, 784, 803], "ζ = 1/2*": [72, 75, 76, 85, 85, 96, 106, 111, 135, 135, 145, 162, 193, 232, 233, 251, 261, 264, 275, 289, 301, 311, 336, 349, 360, 366, 384, 391, 443, 448, 451, 463, 497, 522, 533, 544, 572, 593, 607, 641, 642, 655, 763, 764, 770], "ζ = 1": [-102, 81, 84, 89, 91, 97, 117, 117, 132, 145, 170, 175, 191, 192, 195, 214, 278, 283, 285, 298, 301, 308, 322, 332, 363, 367, 370, 393, 408, 434, 462, 499, 514, 515, 533, 538, 569, 576, 623, 632, 636, 658, 755, 764, 779]}, "(0, 0, ζ)": {"ζ = 0": [0, 0, 0, 28, 60, 83, 92, 108, 111, 111, 114, 114, 116, 119, 128, 128, 133, 237, 264, 264, 271, 343, 355, 367, 380, 390, 417, 423, 426, 456, 458, 477, 484, 486, 525, 528, 538, 554, 615, 620, 655, 667, 731, 786, 803], "ζ = 1/4*": [-130, -113, -113, 49, 50, 86, 99, 100, 118, 118, 121, 127, 135, 141, 159, 162, 165, 241, 259, 280, 282, 331, 336, 351, 369, 387, 424, 427, 444, 453, 454, 469, 482, 487, 530, 533, 536, 562, 618, 619, 656, 665, 740, 782, 804], "ζ = 1/2": [-157, -156, -155, 78, 80, 81, 84, 117, 121, 122, 132, 133, 151, 154, 165, 171, 197, 247, 258, 291, 298, 314, 316, 327, 370, 383, 429, 430, 445, 450, 457, 460, 484, 492, 532, 533, 538, 569, 615, 624, 657, 663, 751, 776, 805]}}, "density_of_states": {"bin_width_cm-1": 50, "percent_of_modes": [1, 10, 12, 8, 6, 7, 7, 8, 8, 5, 6, 5, 6, 4, 2, 5, 0], "percent_imaginary": 1.9}, "mean_frequency_cm-1": null, "zero_point_energy_meV_per_atom": null, "vibrational_entropy_J_per_K_mol_atoms": null, "isochoric_heat_capacity_J_per_K_mol_atoms": null}, "ground_state": {"method": "r²SCAN+U", "program": "our DFT code", "energy_above_hull_meV_per_atom": 24, "magnetic_order": "antiferromagnetic"}, "notes_on_the_results": {"notes": ["There are imaginary modes at 3 of the 6 wavevectors that were calculated. The lowest calculated mode is 157i cm⁻¹ at q = (0, 0, 1/2). It has 100% of its kinetic energy on O. O moves furthest. So the crystal would distort at 0 K, unless zero-point motion prevents it. Heat can make such a structure stable, which harmonic phonons can't show.", "The optical frequencies at Γ are without the shift of the longitudinal modes, which takes none above the highest.", "The sums over the modes don't count as values, since they need every mode to be real. With every imaginary mode, which is 1.9% of all, taken as a real one of the same size, the sums over the zone give a mean frequency of 352 cm⁻¹, a zero-point energy of 65.4 meV per atom, and at 298 K an entropy of 20.8 and a heat capacity of 19.1 J/(K·mol of atoms). The lowest gap in the spectrum runs from 667 to 692 cm⁻¹.", "The forces are those of its calculated antiferromagnetic order at 0 K.", "Its d or f orbitals are ordered, and how its modes split depends on which of their states the search found.", "The remaining notes are on the crystal's structure and ground state.", "The crystal's relaxation began in space group P-3m1 with 15 atoms in the primitive cell, and didn't keep that symmetry."]}, "run_times": {"this_property": ["Our DFT code, r²SCAN+U single point, 131 runs (spin-polarised): from 24 s (30 atoms, 72 k-points) to 2.1 min (60 atoms, 36 k-points) on 16 vCPUs (AMD EPYC), summing to 2.9 h.", "Our DFT code, PBEsol+U single point, 2 runs (30 atoms, 36 k-points, spin-polarised): 21 to 23 s each on 4 vCPUs (AMD EPYC).", "Our DFT code, PBEsol+U single point (30 atoms, 135 k-points, spin-polarised): 23 s on 16 vCPUs (AMD EPYC).", "Our DFT code, PBEsol+U search for the lowest filling of the orbitals (30 atoms, 12 k-points, spin-polarised, light settings): 2.5 min on 4 vCPUs (AMD EPYC).", "Our DFT code, PBEsol+U relaxation (30 atoms, 36 k-points, spin-polarised, 10 steps): 27 s on 16 vCPUs (AMD EPYC).", "Our DFT code, PBEsol+U single point with band energies, 3 runs (30 atoms, 135 k-points, spin-polarised): from 18 s (bands at 11 k-points) to 35 s (bands at 78 k-points) on 16 vCPUs (AMD EPYC), summing to 74 s.", "Our DFT code, PBEsol+U DFPT permittivity and Born charges with their ground state (30 atoms, 72 k-points, further k-points of its own for the field's response, spin-polarised): 3.2 min on 16 vCPUs (AMD EPYC).", "phonopy, phonon spectrum and thermal properties from given force constants (15 atoms): 8 s on 4 vCPUs (AMD EPYC).", "phonopy, phonon density of states from given force constants (15 atoms): 4 s on 4 vCPUs (AMD EPYC).", "phonopy, phonon dispersion from given force constants (15 atoms): 2 s on 4 vCPUs (AMD EPYC).", "Together these used 47 vCPU-hours."]}}